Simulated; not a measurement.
{"reaction": "SiH3(CH2tBu) → SiH2 + neopentane", "what": "Reductive elimination of H–CH2tBu from (neopentyl)silane, in the gas", "ligands": {"CH2tBu": "neopentyl"}, "about": "Each species is calculated as one uncharged molecule in vacuum, in its lowest form found, whatever its form in a real solid, liquid or vapour. Molecules are chosen to fill series, and some have never been made.", "series": ["Reductive elimination of H–X from SiH3X, in the gas"], "method": {"program": "The DFT code, in Gaussian basis sets, with all electrons and scalar relativity (X2C).", "structures": "Shapes, conformers and spins were searched with the learned potential OrbMol-v2. The lowest few of each spin were then relaxed in PBE0-D3(BJ), which also gave the harmonic vibrations. That used x2c-TZVPPall on C and H, and the energies' basis on other atoms.", "energies": "Single points on those structures, each with a search for lower electronic states, in x2c-TZVPPall (quadruple zeta from K on) with added diffuse functions, and with no counterpoise correction. Open shells are unrestricted, and so is a singlet where that lowers it. Each species has the spin that is lowest in ωB97M-V, which is the main method. ωB97M(2) is a double hybrid.", "CCSD(T)": "On restricted Hartree–Fock orbitals, in x2c-TZVPPall, plus MP2's change on going to x2c-QZVPPall with added diffuse functions. Hf to Hg instead have cc-pwCVTZ-PP and cc-pwCVQZ-PP, with core potentials. The valence is correlated, with any shells just under it, and the rest is frozen. It isn't extrapolated to a complete basis.", "thermal_terms": "An ideal gas at 1 bar, of rigid rotors with PBE0-D3(BJ)'s unscaled harmonic vibrations. The entropy of modes under about 100 cm⁻¹ is damped by Grimme's formula. Only one conformer counts, so entropies and free energies of floppy molecules are rough. All the methods share these terms, and the spin–orbit shift.", "charges_and_bond_orders": "Intrinsic charges and spin populations come from the DFT code's own form of intrinsic atomic orbitals, and bond orders are Wiberg–Mayer indices in similar orbitals.", "spin_orbit_coupling": "Only degenerate radicals' first-order lowering is counted, from their PBE0 orbitals, or for a free atom from the DFT code's built-in PBE atom."}, "check_against_measurements": "On 16 measured enthalpies of reductive elimination (of H2, CH4, SiH4 or a halogen, mostly from groups 13 and 14), ωB97M-V is off by a mean of 11 kJ/mol (3.7%), and passes the marks that were set beforehand. Its changes between like molecules are 14% off, and 16 of the 16 clear ones have the right sign. The other methods' mean errors are PBE0-D3(BJ) 2.6% on 17, r²SCAN-D4 5.1% on 17, ωB97M(2) 2.3%, CCSD(T) 2.1% on 17. Cases that the two ωB97M functionals were probably fitted to don't count for those.", "check_of_the_search": "Of 139 random reactions that were searched again, with 2.5 times the effort and other random starts, 0 of 263 species and 2 of 32 saddles came out over 4 kJ/mol lower. The largest fall in a barrier was 41 kJ/mol (13%). The reaction enthalpies moved by a mean of 0.1 kJ/mol (0.04%). That leaves out 1 whose repeat hadn't ended.", "products_less_reactants": {"enthalpy_at_298_K_kJ_per_mol": {"ωB97M-V": 213.4, "PBE0-D3(BJ)": 229.0, "r²SCAN-D4": 233.8, "ωB97M(2)": 217.2, "CCSD(T)": 213.9}, "agreement": "The 5 values agree on its sign. They span 20 kJ/mol, or 10% of ωB97M-V's.", "its_parts_kJ_per_mol": {"ωB97M-V electronic energy": 218.0, "spin–orbit shift": 0.0, "PBE0-D3(BJ) zero-point energy": -8.7, "heating to 298 K": 4.1}, "PBE0-D3(BJ)_entropy_at_298_K_J_per_mol_K": 137, "ωB97M-V_Gibbs_energy_at_1_bar_kJ_per_mol": {"298 K": 173, "500 K": 144, "700 K": 116}, "D3(BJ)_dispersion's_part_of_PBE0's_value_kJ_per_mol": 11.0}, "barrier": {"path": "One step, in the reactant's spin, in which a hydrogen moves from the centre to the ligand, which leaves. No other mechanism was searched, and one may be faster.", "search": "It's the lowest found in 24 tries with the learned potential OrbMol-v2, refined in PBE0-D3(BJ). Only the potential's own saddle, which lies close by, was followed downhill to both sides.", "check_against_measurements": "A check on 9 measured activation energies (of β-hydride elimination from alkyls of B, Al and Ga, and of the decay of SiH4, Si2H6 and GeH4) missed its marks, as only 5 gave a saddle in PBE0. With ωB97M-V added for such saddles, 9 of the same cases give one, and ωB97M-V is off by a mean of 10 kJ/mol (6.3%), and most on Si2H6, whose saddle lies under its products. Its changes between like molecules are 83% off, and too few are clear for a verdict.", "from_the_separate_reactants_to_the_saddle_without_tunnelling": {"enthalpy_at_298_K_kJ_per_mol": {"ωB97M-V": 289.8, "PBE0-D3(BJ)": 275.5, "r²SCAN-D4": 267.7, "ωB97M(2)": 292.5, "CCSD(T)": 284.0}, "agreement": "The 5 values agree on its sign. They span 25 kJ/mol, or 9% of ωB97M-V's.", "its_parts_kJ_per_mol": {"ωB97M-V electronic energy": 296.5, "spin–orbit shift": 0.0, "PBE0-D3(BJ) zero-point energy": -6.8, "heating to 298 K": 0.0}, "PBE0-D3(BJ)_entropy_at_298_K_J_per_mol_K": 6, "ωB97M-V_Gibbs_energy_at_1_bar_kJ_per_mol": {"298 K": 288, "500 K": 286, "700 K": 285}, "D3(BJ)_dispersion's_part_of_PBE0's_value_kJ_per_mol": -0.2}, "saddle_in_PBE0-D3(BJ)": {"imaginary_wavenumber_cm⁻¹": 1186, "breaking": [{"bond": "Si–H", "length_Å": 1.501, "order": 0.72}, {"bond": "Si–C", "length_Å": 2.266, "order": 0.74}], "forming": [{"bond": "C–H", "length_Å": 1.575, "order": 0.24}], "moving_hydrogen's_intrinsic_charge_e": 0.05, "centre's_intrinsic_charge_e": 0.17, "atoms_Å": "Si 0.000 0.000 0.000; H 0.707 -0.578 1.191; H -1.051 -0.928 -0.496; H 0.924 0.319 -1.121; C 3.269 -3.143 0.910; C 2.584 -1.789 1.098; C 2.448 -1.502 2.591; C 3.423 -0.700 0.439; C 1.213 -1.864 0.435; H 4.257 -3.142 1.377; H 3.396 -3.374 -0.150; H 2.683 -3.946 1.364; H 1.849 -2.271 3.086; H 1.974 -0.534 2.775; H 3.429 -1.481 3.069; H 3.528 -0.880 -0.633; H 2.968 0.285 0.571; H 4.424 -0.667 0.877; H 0.537 -2.551 0.943; H 1.297 -2.146 -0.612"}}, "rates": {"method": "Transition-state theory for this one path, with no tunnelling or recrossing. It's capped where the step or its reverse would outrun the collisions of hard spheres 5 Å across. It's the forward rate alone, in the high-pressure limit, so a small molecule at a reactor's pressure can be far slower, and a surface far faster. The rates aren't checked against measurements, and an error of 10 kJ/mol changes one 8-fold at 300 °C. The methods share their entropies, whose error can be tenfold too, and isn't in the spread.", "200 °C": {"log10_of_the_rate_per_s": {"ωB97M-V": -18.6, "PBE0-D3(BJ)": -17.1, "r²SCAN-D4": -16.2, "ωB97M(2)": -18.9, "CCSD(T)": -18.0}, "spread_across_methods_in_powers_of_ten": 2.7, "in_ωB97M-V": {"set_by": "the saddle", "ΔH_kJ_per_mol": 290, "log10_of_the_prefactor_of_exp(−ΔH/RT)_per_s": 13.3}}, "300 °C": {"log10_of_the_rate_per_s": {"ωB97M-V": -13.0, "PBE0-D3(BJ)": -11.7, "r²SCAN-D4": -11.0, "ωB97M(2)": -13.2, "CCSD(T)": -12.4}, "spread_across_methods_in_powers_of_ten": 2.3, "in_ωB97M-V": {"set_by": "the saddle", "ΔH_kJ_per_mol": 289, "log10_of_the_prefactor_of_exp(−ΔH/RT)_per_s": 13.4}}, "400 °C": {"log10_of_the_rate_per_s": {"ωB97M-V": -9.0, "PBE0-D3(BJ)": -7.9, "r²SCAN-D4": -7.3, "ωB97M(2)": -9.2, "CCSD(T)": -8.5}, "spread_across_methods_in_powers_of_ten": 1.9, "in_ωB97M-V": {"set_by": "the saddle", "ΔH_kJ_per_mol": 289, "log10_of_the_prefactor_of_exp(−ΔH/RT)_per_s": 13.4}}}, "species": [{"species": "SiH3(CH2tBu)", "name": "(neopentyl)silane", "formula": "C5H14Si", "spin": "singlet", "starts_relaxed": {"by the learned potential": 24, "by DFT, until clearly higher": 2}, "in_PBE0-D3(BJ)": {"bonds_to_the_centre": [{"ligand": "H", "count": 3, "distances_Å": {"Si–H": 1.488}, "bond_order": 0.96, "relaxed_force_constant_N_per_m": 279, "ligand's_intrinsic_charge_e": -0.12}, {"ligand": "CH2tBu", "count": 1, "distances_Å": {"Si–C": 1.881}, "bond_order": 0.94, "relaxed_force_constant_N_per_m": 273, "ligand's_intrinsic_charge_e": -0.24}], "angles_degrees": {"C–Si–H": [109, 112, 113], "H–Si–H": [108]}, "centre's_charge_e": {"intrinsic": 0.62, "Bader": 2.71}, "dipole_moment_D": 0.96, "highest_filled_level_eV": -8.37, "orbital_gap_eV": 8.13, "zero_point_energy_kJ_per_mol": 457.4, "entropy_at_298_K_J_per_mol_K": 376, "strongest_harmonic_infrared_bands_[cm⁻¹,km/mol]": [[930, 214], [951, 66], [2210, 309], [3035, 61], [3114, 124]], "atoms_Å": "Si 0.000 0.000 0.000; H 0.138 -1.473 0.156; H -0.326 0.279 -1.424; H -1.155 0.441 0.827; C 1.337 2.943 -0.783; C 1.698 2.345 0.573; C 0.756 2.895 1.640; C 3.131 2.741 0.926; C 1.614 0.810 0.525; H 1.976 2.542 -1.574; H 0.300 2.731 -1.054; H 1.460 4.029 -0.770; H 0.994 2.480 2.623; H 0.843 3.982 1.705; H -0.286 2.656 1.419; H 3.425 2.323 1.891; H 3.834 2.376 0.173; H 3.233 3.828 0.984; H 2.383 0.428 -0.158; H 1.869 0.405 1.511"}}, {"species": "SiH2", "name": "silylene", "formula": "H2Si", "spin": "singlet", "spins_tried": ["singlet", "triplet"], "starts_relaxed": {"by the learned potential": 14, "by DFT, until clearly higher": 6}, "in_PBE0-D3(BJ)": {"bonds_to_the_centre": [{"ligand": "H", "count": 2, "distances_Å": {"Si–H": 1.525}, "bond_order": 0.98, "relaxed_force_constant_N_per_m": 239, "ligand's_intrinsic_charge_e": -0.12}], "angles_degrees": {"H–Si–H": [91]}, "centre's_charge_e": {"intrinsic": 0.23, "Bader": 1.36}, "dipole_moment_D": 0.16, "highest_filled_level_eV": -6.89, "orbital_gap_eV": 3.77, "zero_point_energy_kJ_per_mol": 30.5, "entropy_at_298_K_J_per_mol_K": 208, "strongest_harmonic_infrared_bands_[cm⁻¹,km/mol]": [[1009, 74], [2042, 479]], "atoms_Å": "Si 0.000 0.000 0.000; H -1.239 -0.856 0.246; H 0.580 -1.053 -0.939"}}, {"species": "neopentane", "name": "neopentane", "formula": "C5H12", "smiles": "CC(C)(C)C", "spin": "singlet"}], "run_times": ["search over shapes, conformers and spins, with the learned potential OrbMol-v2, 3 runs (3 to 20 atoms): 11 to 42 s each on 4 vCPUs (AMD EPYC).", "PBE0-D3(BJ) relaxations and vibrations, in the DFT code (20 atoms): 86 s on 8 vCPUs (AMD EPYC).", "single points in four functionals, with PBE0's charges and bond orders, in the DFT code, 2 runs (20 atoms): 85 to 96 s each on 8 vCPUs (AMD EPYC).", "PBE0-D3(BJ) relaxations and vibrations, in the DFT code, 2 runs (3 to 17 atoms): 23 to 65 s each on 4 vCPUs (AMD EPYC, Intel Xeon).", "single points in four functionals, with PBE0's charges and bond orders, in the DFT code, 2 runs (3 to 17 atoms): 11 to 90 s each on 4 vCPUs (AMD EPYC).", "CCSD(T) in a triple-zeta basis, and MP2 in a quadruple-zeta one, in the DFT code, 3 runs (17 to 20 atoms): 62 to 200 s each on 16 vCPUs (AMD EPYC).", "CCSD(T) in a triple-zeta basis, and MP2 in a quadruple-zeta one, in the DFT code (3 atoms): 5 s on 4 vCPUs (AMD EPYC).", "search for the saddle point, with the learned potential OrbMol-v2 (20 atoms): 180 s on 4 vCPUs (AMD EPYC).", "PBE0-D3(BJ) saddle search and vibrations, in the DFT code (20 atoms): 70 s on 8 vCPUs (AMD EPYC)."]}